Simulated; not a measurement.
{"formula": "Sr2TiO(PO4)2", "space_group": "Cc", "property": "point defect", "of": {"defect": "Li on Sr's site", "site": ["Sr", "4a", 0, 0.3758, 0.5]}, "method": {"name": "HSE06 supercell at one k-point, with the atoms held where r²SCAN left them after a search in PBEsol, and corrected for its size", "program": "VASP 6.6.1, with our DFT code for the band gap and the permittivities, and pydefect 0.10.1 for the correction", "known_error": "Only two deep acceptors' levels were checked, which were 0.06 and 0.13 eV deeper than measured; it binds localised holes less deeply than our study in r²SCAN, by up to 2 eV in the widest gaps."}, "notes": ["Charges from +1 to −1 were calculated, in a supercell of 84 atoms whose images lie 9.8 Å apart. There, at one mean-value k-point, away from Γ, VASP relaxed eleven defect structures with PBEsol, and then, with r²SCAN, the best at each charge that the defect held. A relaxation stops, often at its first step in the second functional, once it is predicted to gain under 4 meV more in the first or 8 meV in the second, and that gain is counted. One that runs out of steps may have up to 50 meV left. The size correction (after Kumagai and Oba) uses a static permittivity of 12 to 22 by axis. Of two sites it is on the one that is lowest at a charge of −1, by 0.11 eV in PBEsol. Its other charges were started only there, and on another site its levels may differ.", "Only the nearest neighbours are listed, so longer bonds may be left out.", "In such a compound of Ti, HSE06's gap may be too wide as well as too narrow, and the levels' depths err with it.", "The remaining notes are on the crystal's structure and ground state.", "In a wide-gap oxide of Ti, V, Nb, Ta, Mo or W, the gap in r²SCAN is typically 0 to 15% below the measured edge of absorption, by our tests."], "structure": {"cell": {"a": 7.376, "b": 15.866, "c": 6.767, "beta": 120.54}, "sites": [["Sr", "4a", -0.0018, 0.0444, -0.0021], ["Sr", "4a", 0, 0.3758, 0.5], ["Ti", "4a", 0.2342, 0.2474, 0.2357], ["P", "4a", -0.0007, 0.1626, 0.5003], ["P", "4a", -0.0006, 0.4236, 0.0001], ["O", "4a", 0.0017, 0.2075, 0.0037], ["O", "4a", 0.11, 0.1068, 0.7135], ["O", "4a", 0.1219, 0.3643, 0.214], ["O", "4a", 0.1563, 0.2224, 0.4769], ["O", "4a", 0.1628, 0.4769, 0.9858], ["O", "4a", 0.3371, 0.0233, 0.5168], ["O", "4a", 0.3433, 0.2771, 0.0221], ["O", "4a", 0.3774, 0.1349, 0.2853], ["O", "4a", 0.3889, 0.3935, 0.7876]], "relaxed_in": "r²SCAN", "starting_structure": "a calculated one from the Materials Project"}, "values": {"host_band_gap_eV": 4.54, "stable_charges": [0, -1], "further_charges_may_be_stable": true, "transition_levels": [{"charges": "0/-1", "above_valence_band_eV": 0.75, "below_conduction_band_eV": 3.79}]}, "ground_state": {"method": "r²SCAN", "program": "our DFT code", "energy_above_hull_meV_per_atom": 0, "magnetic_order": "none"}, "notes_on_the_results": {"notes": ["VASP then ran HSE06 on two of the defect's structures and on the perfect cell, with the atoms held. Those are the states that were stable in r²SCAN or might become so, and the hybrid hasn't tested any other charge. The valence-band top is the perfect cell's highest level, moved by r²SCAN's step from its k-point to the true top, and the gap of 4.5 eV is HSE06's by our DFT code.", "As the Fermi level rises through the gap, the defect's charge goes from 0 to −1. (0/−1) lies 0.75 eV above the valence-band top and 3.79 eV below the conduction-band bottom. No positive state was found to be stable in the gap (but no starting structure put a second hole into the first one's distortion).", "Counting from the valence-band top, the study from r²SCAN's energies, in the same gap, has (0/−1) at 1.37 eV. That study's energy at a charge of 0 isn't plain r²SCAN's, whose self-interaction tends to spread a carrier. The trapped hole's energy is taken from its orbital, as calculated in the same structure without that carrier.", "At a charge of −1, it has 4 O at 1.97 to 2.79 Å, where Sr had 8 O at 2.52 to 2.73 Å (of which 4 O are now 2.81 to 3.39 Å away), and lies 0.7 Å off the site. At a charge of 0, with one unpaired electron and 64% of the atoms' spin on one O, it has 5 O at 1.99 to 2.48 Å, where Sr had 8 O at 2.52 to 2.73 Å (of which 3 O are now 2.94 to 3.37 Å away), and lies 0.6 Å off the site.", "With self-interaction taken out, the study in r²SCAN traps a hole 1.37 eV from the valence-band top, at a charge of 0. Methods can differ by half an eV or more on such a carrier, even on one structure."]}, "run_times": {"this_property": ["Our DFT code, r²SCAN single point (28 atoms, 36 k-points): 34 s on 4 vCPUs (Intel Xeon).", "Our DFT code, r²SCAN single point (28 atoms, 120 k-points): 10 s on 16 vCPUs (AMD EPYC).", "Our DFT code, HSE06 single point with band energies (28 atoms, 20 k-points, bands at 1 k-point): 56 s on 16 vCPUs (AMD EPYC).", "Our DFT code, r²SCAN single point with band energies (28 atoms, 60 k-points, bands at 4 k-points): 17 s on 16 vCPUs (Intel Xeon).", "Our DFT code, r²SCAN DFPT Γ-point phonons, permittivity and Born charges with their ground state (28 atoms, 36 k-points, further k-points of its own for the field's response): 4.5 min on 16 vCPUs (Intel Xeon).", "pydefect, finite-size charge corrections, 24 runs: 2 to 5 s each on 4 vCPUs (AMD EPYC), summing to 75 s.", "Its runs, timed or not, include those on the perfect crystal, and the semilocal search for the defect's structures."]}}